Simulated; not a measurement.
{"formula": "CsBr2F11", "space_group": "I4/mcm", "property": "refractive index and optical absorption", "method": {"name": "r²SCAN by independent particles, moved to HSE06's gap, without excitons, local fields, phonons or spin–orbit coupling", "program": "dft", "known_error": "In our tests on 54 crystals with direct gaps over 1.2 eV, it missed the refractive index measured below the gap by 3% on average, while Abbe numbers were about a quarter too high, and absorption near the edge was often only half the measured."}, "notes": ["The onsets rest on HSE06's gap, which is too narrow in such halides, and leave out excitons, which lower a real edge and so take back part of that error. In our tests on five, that gap lay from 1.5 eV under the measured edge of absorption to 0.3 above it.", "Coordinates of k are in the reciprocal axes of the conventional cell.", "The remaining notes are on the crystal's structure and ground state.", "The gap of a halide in r²SCAN is typically 25 to 35% too narrow, by our tests."], "caution": "Some of these results are doubtful; see the notes after them.", "values": {"refractive_index_at_long_wavelengths": 1.58, "electronic_permittivity": 2.49, "refractive_index_at_589_nm": 1.62, "refractive_index_at_589_nm_by_polarisation": {"across c": 1.63, "along c": 1.59}, "birefringence_at_long_wavelengths": 0.026, "birefringence_at_589_nm": 0.044, "abbe_number": 19, "onset_of_direct_absorption_at_1_per_μm_eV": 4.44, "onset_above_band_gap_eV": 0.01, "onset_of_direct_absorption_at_10_per_μm_eV": 4.47, "direct_absorption_at_589_nm_per_μm": 0, "efficiency_of_an_ideal_solar_cell_0.5_μm_thick_by_direct_absorption_percent": 0.0}, "structure": {"cell": {"a": 9.772, "c": 12.604}, "sites": [["Cs", "4a", 0, 0, 0.25], ["Br", "8h", 0.1581, 0.6581, 0], ["F", "4d", 0, 0.5, 0], ["F", "8h", 0.2845, 0.7845, 0], ["F", "32m", 0.0728, 0.2392, 0.3968]], "relaxed_in": "r²SCAN", "starting_structure": "a calculated one from the Alexandria database"}, "ground_state": {"method": "r²SCAN", "program": "dft", "energy_above_hull_meV_per_atom": 15, "magnetic_order": "none"}, "notes_on_the_results": {"notes": ["Every transition is moved up by 0.91 eV, which makes the least direct gap 4.44 eV, as in HSE06. That is also its band gap.", "The transition across r²SCAN's least direct gap, at the zone-boundary point k = (0, 0, 1), is allowed: its Kane energy 2|p|²/m is 1.47 eV, as a mean over polarisations (2.2 across c and 0.00 along c). That is summed over the 2 transitions within about 0.03 eV of the lowest.", "Some polarisation reaches 1 per μm at 4.44 eV, but from 4.88 to 5.52 eV none does, and only at 5.55 eV do they all. By axis, it is first reached at 4.44 eV across c and 5.55 eV along c. In between, the strongest absorption falls back to 0.00 per μm, at 4.88 eV.", "Up to 11 eV, the mean ε₂, smoothed by 0.1 eV, has 7 peaks, of which the lowest in energy and the most prominent are 5.4 at 4.6 eV, 4.3 at 5.7 eV, 5.7 at 7.0 eV and 7.0 at 9.3 eV.", "A weaker band lies below the main absorption, and the onset at 1 per μm may be either's.", "The remaining notes are on the crystal's structure and ground state.", "The crystal's relaxation began in space group Ibam with 28 atoms in the primitive cell, and ended within 0.03 Å of the higher symmetry of space group I4/mcm."]}, "run_times": {"this_property": ["HSE06 single point with band energies (28 atoms, 2×2×2 k-mesh, bands at 3 k-points): 28 s on 16 vCPUs (Intel Xeon).", "r²SCAN single point with independent-particle optics (28 atoms, 3×3×3 k-mesh, 214 bands, k·p interpolation between the k-points): 2.3 min on 4 vCPUs (Intel Xeon).", "r²SCAN single point with independent-particle optics (28 atoms, 3×3×3 k-mesh, 1 k-point for the optics, 59 empty bands): 46 s on 4 vCPUs (Intel Xeon).", "Together these used 20 vCPU-minutes."]}}